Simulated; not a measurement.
{"material": "amorphous SiO₂/largely crystalline HfO₂ with an oxide layer of 75% Sr and 25% Mg", "family": "dipole layers between amorphous silica and largely crystalline hafnia", "design": {"dopant": "Mg", "codopant": "Sr", "share": 75}, "added_cations_1e14_per_cm2": {"Mg": 1.81, "Sr": 5.44}, "method": "Learned potentials made this structure. NEP89 quenched the two films, and PET-MAD relaxed them, and then, with every mass set to 25 u, melted the middle of the stack at 5000 K, held it at 3200 K for 4.5 ps, cooled it to 1400 K in 9 ps and then to 100 K, and relaxed it. r²SCAN at 500 eV (PAW, Γ point, dipole correction) then relaxed it for up to 12 steps, towards 0.12 eV/Å. Atoms tagged 0 stayed where the potentials put them, and those tagged 2 moved as one body. The undoped stacks' and crystalline oxides' values were calculated beforehand in the DFT code, with the same PAW files. A threshold shift is the vacuum step of a blank, which is the same stack with a layer of HfO₂, less this stack's.", "check_against_measurements": "This method missed its check: for six elements, differences between mean shifts were 0.32 V off, where 0.25 was allowed and predicting no change gives 0.44. That supports a large change's direction, and not its size. The other quantities are unchecked. Measured with Sr alone, in other stacks: the most negative of five caps of unknown dose (Kirsch et al., Applied Physics Letters, 2008), whose shifts were 0.25 to 0.6 V in size (Sivasubramani et al., VLSI Symposium 2007).", "limits": "There is no silicon channel, gate metal or fixed charge, and the layer was put at the interface by hand. The potentials have no explicit long-range electrostatics. PET-MAD's energies favour large dipoles more than r²SCAN's do, so it probably exaggerates differences between layers. The slab's free faces can set its gap. The melt's height is fixed by an assumed volume for each oxide, which the added thickness mostly repeats.", "note": "This is one small glass. Its step scatters from glass to glass by 0.6 to 1.2 V, depending on the layer, so only the mean of many is a prediction. A state's shares are as the DFT code divides it among the atoms, and another division would give other shares.", "zero_of_the_shifts": "The blank only adds HfO₂ to HfO₂, which should shift nothing, yet its vacuum step lies 0.26 ± 0.05 V from that of the stack with no layer, for an unknown cause. So the zero of these shifts is unsure by about that much, and those from the blank were mostly more negative than the measured ones.", "threshold_shift_of_all_cells_V": {"mean": -1.016, "standard_error": 0.078, "cells": 127, "mean_from_the_stack_with_no_layer": -0.744}, "r2SCAN": {"vacuum_step_hafnia_less_silica_eV": -0.879, "slab_gap_eV": 3.057, "highest_filled_state_shares": {"Si": 0.03, "O": 0.93, "Hf": 0.01, "Mg": 0.0, "Sr": 0.03}, "lowest_empty_state_shares": {"Si": 0.0, "O": 0.48, "Hf": 0.52, "Mg": 0.0, "Sr": 0.0}, "threshold_shift_V": -0.281, "largest_force_left_eV_per_angstrom": 0.107, "dopants": {"Mg": {"effective_coordination_number": 4.39, "oxygen_bond_angstrom": 2.013, "share_of_its_oxygens_on_Si": 0.67, "share_of_its_oxygens_on_Hf": 0.44}, "Sr": {"effective_coordination_number": 5.6, "oxygen_bond_angstrom": 2.55, "share_of_its_oxygens_on_Si": 0.71, "share_of_its_oxygens_on_Hf": 0.54}}, "Si_O_Si_bridges": 39, "oxygens_on_one_Si": 18, "O_O_bonds": 0}, "structure_from_the_learned_potentials": {"cell_angstrom": [10.5, 10.5, 29.0], "elements": "Si Si O O Si O Si O Si Si O O O O O O Si O O Si O O Si O O O O O Si O O O O Si O O Si Si O O Si O Si Si O O Si Si O O O O O O Si O O O O O O O Si O O Si O Si Si O O Si O O O O O O Hf O Hf O O O Hf O O O O O O O Hf O O Hf O O O Hf O Hf Hf Hf Hf O Hf O Hf Hf O Hf O O O O O Hf O O Hf Hf O O Hf Hf O O O O O O O O O Hf Hf O O O Hf O Hf Hf O Mg O Sr Sr O O O Mg Sr Sr Sr O Sr O O", "tags": "0101000011100001110111100100111111100110000111000101011000111001111011102221111221112111112212221111212212212112212121122121211112111222112111121111111111111111", "positions_angstrom": [[4.026, 0.804, 6.099], [7.856, 3.038, 12.269], [7.85, 9.579, 5.252], [6.854, 7.393, 9.826], [6.425, 9.243, 6.01], [7.815, 1.216, 8.466], [9.622, 6.257, 5.928], [5.628, 2.714, 8.746], [3.9, 6.307, 12.942], [2.417, 2.712, 10.788], [0.818, 5.2, 12.222], [0.784, 2.546, 5.408], [5.471, 4.987, 5.459], [0.204, 5.222, 5.227], [9.85, 6.064, 7.546], [4.304, 7.069, 8.969], [6.672, 1.78, 9.558], [1.731, 9.905, 9.406], [6.724, 6.075, 7.52], [5.883, 6.474, 8.94], [10.148, 4.755, 9.717], [3.454, 3.801, 10.121], [10.429, 4.316, 11.267], [9.876, 7.841, 5.581], [8.093, 5.905, 5.418], [6.342, 9.196, 11.716], [2.8, 4.302, 5.347], [1.184, 4.244, 7.42], [7.501, 8.429, 10.894], [5.728, 0.688, 10.257], [1.802, 6.048, 9.07], [2.309, 1.79, 9.456], [4.691, 1.462, 17.33], [4.664, 3.968, 9.055], [5.694, 5.045, 9.671], [3.598, 0.368, 7.632], [8.024, 10.09, 8.376], [3.0, 6.732, 9.968], [5.132, 7.153, 13.455], [4.524, 2.376, 5.942], [1.084, 0.961, 5.711], [5.212, 10.276, 5.626], [9.383, 9.387, 5.822], [9.725, 8.785, 15.584], [8.968, 4.17, 11.946], [2.973, 2.302, 12.222], [1.238, 4.073, 5.808], [2.177, 0.593, 8.421], [4.113, 4.438, 7.6], [5.235, 0.771, 12.982], [6.049, 7.687, 5.612], [3.648, 6.144, 11.322], [2.629, 0.649, 5.23], [8.224, 9.608, 9.888], [4.323, 2.831, 16.533], [6.734, 9.429, 7.612], [9.28, 9.691, 7.428], [1.032, 0.646, 7.298], [7.597, 2.379, 10.761], [0.759, 2.887, 11.053], [2.118, 7.903, 10.709], [10.432, 10.447, 5.129], [4.257, 4.004, 6.042], [9.924, 10.171, 14.715], [6.593, 3.528, 13.065], [2.271, 9.493, 10.898], [3.783, 9.872, 11.243], [0.467, 5.274, 8.44], [5.275, 10.412, 11.64], [8.711, 8.012, 11.785], [1.242, 9.976, 12.038], [6.55, 6.152, 5.925], [5.462, 9.745, 23.059], [7.927, 8.325, 21.716], [2.912, 9.868, 23.172], [4.037, 2.484, 14.994], [2.722, 7.937, 17.83], [0.019, 1.116, 21.089], [0.733, 8.11, 18.586], [10.435, 9.896, 23.215], [9.763, 1.322, 22.862], [1.202, 5.872, 16.349], [0.177, 8.059, 21.155], [7.589, 3.735, 18.818], [9.53, 4.659, 22.729], [3.467, 9.369, 15.252], [9.668, 6.598, 18.228], [7.573, 10.488, 19.732], [10.183, 4.185, 17.902], [8.269, 8.89, 16.297], [3.023, 6.526, 23.1], [7.951, 4.474, 21.545], [3.43, 1.335, 18.985], [0.527, 2.985, 23.009], [8.396, 6.351, 23.19], [6.683, 9.93, 21.489], [7.462, 6.344, 19.641], [2.141, 0.967, 17.518], [5.46, 4.92, 21.093], [2.739, 5.612, 17.753], [5.491, 1.269, 21.253], [9.624, 5.568, 16.309], [4.166, 8.208, 22.61], [1.856, 2.981, 21.483], [4.433, 8.216, 19.004], [2.679, 8.235, 21.196], [1.568, 9.931, 21.566], [4.451, 6.051, 18.809], [4.218, 1.022, 22.863], [9.465, 0.276, 19.374], [3.79, 6.276, 16.176], [9.588, 8.001, 22.767], [0.336, 6.411, 23.071], [9.333, 8.929, 18.708], [2.757, 4.773, 21.255], [9.713, 1.414, 17.806], [5.744, 1.712, 23.871], [9.095, 4.955, 19.399], [5.925, 8.487, 17.798], [8.614, 2.931, 23.571], [6.892, 6.3, 21.672], [5.658, 4.448, 19.099], [8.002, 0.841, 22.141], [1.702, 2.682, 19.459], [4.286, 4.909, 22.764], [9.236, 1.66, 14.988], [5.407, 8.126, 20.879], [4.423, 3.07, 19.424], [1.038, 9.872, 19.563], [3.442, 2.986, 22.933], [8.849, 3.858, 15.563], [10.49, 4.752, 20.962], [9.788, 7.273, 14.899], [5.515, 6.738, 23.046], [2.696, 1.117, 21.341], [1.65, 6.435, 21.502], [0.914, 2.454, 17.487], [4.002, 10.035, 19.486], [5.974, 4.264, 23.551], [0.666, 2.33, 15.416], [2.562, 7.744, 15.623], [2.911, 3.641, 17.066], [7.798, 7.767, 17.935], [6.804, 2.778, 22.631], [5.58, 3.864, 16.894], [4.748, 2.802, 13.152], [7.71, 6.175, 16.704], [0.302, 7.488, 12.571], [1.966, 4.336, 14.323], [7.549, 1.443, 15.876], [4.084, 4.76, 13.456], [0.594, 8.65, 16.553], [7.489, 3.054, 16.947], [9.796, 0.603, 11.19], [6.087, 5.502, 14.83], [5.788, 10.217, 15.662], [8.758, 1.862, 13.042], [2.392, 0.662, 14.162], [2.494, 6.892, 13.736], [1.566, 6.37, 19.381]]}, "structure_after_r2SCAN": {"cell_angstrom": [10.5, 10.5, 29.0], "elements": "Si Si O O Si O Si O Si Si O O O O O O Si O O Si O O Si O O O O O Si O O O O Si O O Si Si O O Si O Si Si O O Si Si O O O O O O Si O O O O O O O Si O O Si O Si Si O O Si O O O O O O Hf O Hf O O O Hf O O O O O O O Hf O O Hf O O O Hf O Hf Hf Hf Hf O Hf O Hf Hf O Hf O O O O O Hf O O Hf Hf O O Hf Hf O O O O O O O O O Hf Hf O O O Hf O Hf Hf O Mg O Sr Sr O O O Mg Sr Sr Sr O Sr O O", "tags": "0101000011100001110111100100111111100110000111000101011000111001111011102221111221112111112212221111212212212112212121122121211112111222112111121111111111111111", "positions_angstrom": [[4.026, 0.804, 6.099], [7.998, 2.871, 12.248], [7.85, 9.579, 5.252], [6.886, 7.372, 9.815], [6.425, 9.243, 6.01], [7.815, 1.216, 8.466], [9.622, 6.257, 5.928], [5.628, 2.714, 8.746], [4.059, 6.202, 12.758], [2.472, 2.672, 10.684], [1.006, 5.013, 12.097], [0.784, 2.546, 5.408], [5.471, 4.987, 5.459], [0.204, 5.222, 5.227], [9.85, 6.064, 7.546], [4.345, 7.073, 8.82], [6.704, 1.798, 9.546], [1.665, 10.085, 9.567], [6.724, 6.075, 7.52], [5.91, 6.469, 8.919], [10.176, 4.717, 9.718], [3.482, 3.854, 10.145], [10.515, 4.162, 11.217], [9.876, 7.841, 5.581], [8.093, 5.905, 5.418], [6.485, 9.147, 11.729], [2.8, 4.302, 5.347], [1.184, 4.244, 7.42], [7.604, 8.377, 10.858], [5.806, 0.678, 10.267], [1.827, 6.03, 8.995], [2.44, 1.915, 9.253], [4.857, 1.1, 16.933], [4.674, 3.975, 9.051], [5.716, 5.048, 9.654], [3.598, 0.368, 7.632], [8.024, 10.09, 8.376], [3.049, 6.74, 9.819], [5.309, 7.003, 13.312], [4.524, 2.376, 5.942], [1.084, 0.961, 5.711], [5.212, 10.276, 5.626], [9.383, 9.387, 5.822], [9.869, 8.393, 15.359], [9.116, 4.026, 12.014], [3.047, 2.14, 12.066], [1.238, 4.073, 5.808], [2.177, 0.593, 8.421], [4.113, 4.438, 7.6], [5.216, 0.606, 12.942], [6.049, 7.687, 5.612], [3.767, 6.243, 11.155], [2.629, 0.649, 5.23], [8.26, 9.584, 9.866], [4.486, 2.536, 16.281], [6.734, 9.429, 7.612], [9.28, 9.691, 7.428], [1.032, 0.646, 7.298], [7.649, 2.421, 10.702], [0.799, 2.728, 10.936], [2.119, 7.901, 10.496], [10.432, 10.447, 5.129], [4.257, 4.004, 6.042], [10.037, 9.771, 14.483], [6.731, 3.305, 13.075], [2.38, 9.429, 10.907], [3.939, 9.681, 11.078], [0.467, 5.274, 8.44], [5.365, 10.303, 11.58], [8.874, 7.975, 11.675], [1.456, 9.793, 12.158], [6.55, 6.152, 5.925], [5.654, 9.267, 22.776], [8.12, 7.848, 21.433], [3.104, 9.391, 22.889], [4.11, 2.424, 14.739], [2.874, 7.511, 17.62], [0.177, 0.676, 20.795], [0.886, 7.658, 18.352], [10.627, 9.418, 22.932], [9.956, 0.844, 22.579], [1.354, 5.488, 16.113], [0.361, 7.575, 20.865], [7.78, 3.293, 18.528], [9.722, 4.182, 22.446], [3.717, 9.039, 15.148], [9.831, 6.144, 17.965], [7.746, 10.005, 19.434], [10.388, 3.738, 17.655], [8.427, 8.484, 16.099], [3.215, 6.048, 22.817], [8.144, 3.996, 21.262], [3.644, 0.9, 18.641], [0.719, 2.507, 22.726], [8.588, 5.874, 22.907], [6.875, 9.452, 21.206], [7.62, 5.872, 19.361], [2.354, 0.544, 17.164], [5.65, 4.446, 20.818], [2.887, 5.215, 17.501], [5.683, 0.792, 20.97], [9.802, 5.16, 16.039], [4.359, 7.73, 22.328], [2.048, 2.503, 21.2], [4.609, 7.762, 18.751], [2.871, 7.757, 20.913], [1.76, 9.454, 21.283], [4.599, 5.61, 18.57], [4.41, 0.544, 22.58], [9.639, -0.173, 19.087], [3.927, 5.897, 15.914], [9.781, 7.523, 22.484], [0.528, 5.934, 22.788], [9.509, 8.466, 18.48], [2.949, 4.295, 20.972], [9.928, 0.935, 17.501], [5.936, 1.234, 23.588], [9.289, 4.49, 19.122], [6.087, 7.994, 17.532], [8.806, 2.454, 23.288], [7.085, 5.822, 21.39], [5.854, 4.027, 18.822], [8.194, 0.364, 21.858], [1.909, 2.18, 19.185], [4.478, 4.431, 22.482], [9.428, 1.282, 14.818], [5.592, 7.671, 20.6], [4.67, 2.597, 19.12], [1.216, 9.425, 19.294], [3.635, 2.508, 22.651], [9.048, 3.43, 15.336], [10.686, 4.277, 20.683], [9.91, 6.881, 14.675], [5.707, 6.26, 22.764], [2.889, 0.639, 21.059], [1.842, 5.958, 21.219], [1.107, 2.024, 17.228], [4.208, 9.605, 19.15], [6.167, 3.787, 23.268], [0.867, 1.974, 15.173], [2.743, 7.461, 15.451], [3.083, 3.248, 16.915], [7.965, 7.32, 17.711], [6.996, 2.301, 22.348], [5.752, 3.539, 16.653], [4.861, 2.658, 12.939], [7.889, 5.752, 16.454], [0.449, 7.289, 12.435], [2.176, 4.064, 14.098], [7.729, 1.039, 15.663], [4.237, 4.624, 13.119], [0.75, 8.261, 16.311], [7.62, 2.694, 16.636], [9.993, 0.31, 11.184], [6.175, 5.267, 14.66], [6.063, 9.75, 15.422], [8.876, 1.612, 12.893], [2.692, 0.426, 14.138], [2.652, 6.736, 13.548], [1.718, 5.91, 19.121]]}, "run_times": ["melt and quench of 2 cells with the learned potential PET-MAD, 64 runs (160 atoms): 2,063 to 6,401 s each on 4 vCPUs (AMD EPYC, Intel Xeon).", "r²SCAN relaxation, 127 runs (160 atoms): 87 to 799 s each on 16 vCPUs (AMD EPYC, Intel Xeon).", "HSE06 single point, 4 runs (160 atoms): 402 to 529 s each on 16 vCPUs (AMD EPYC)."]}